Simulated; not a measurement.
{"formula": "La2MgSn", "space_group": "P4/mmm", "property": "electric field gradients and quadrupole couplings", "method": {"name": "r²SCAN", "program": "dft", "known_error": "In our tests on 74 crystals, 83 quadrupole couplings of various elements lay typically 10% from the measured ones, and within 25% four times in five, though small ones can be far off."}, "notes": ["The gradients are for atoms at rest. Vzz is the tensor's principal value of largest size. A coupling is the size of eQVzz/h, for the isotope's tabulated quadrupole moment Q (Stone, IAEA, INDC(NDS)-0833, 2021).", "Spin–orbit coupling is left out, which can move the gradients at and beside Sn. In our tests it moved some heavy elements' by next to nothing, and Bi's in Bi₂Se₃ by over half."], "caution": "Some of these results are doubtful; see the notes after them.", "structure": {"cell": {"a": 5.206, "c": 4.497}, "sites": [["La", "2e", 0, 0.5, 0.5], ["Mg", "1a", 0, 0, 0], ["Sn", "1c", 0.5, 0.5, 0]], "relaxed_in": "r²SCAN", "starting_structure": "a calculated one from the Alexandria database"}, "values": {"sites": {"La": {"Vzz_1e21_V_per_m2": 6.91, "asymmetry": 0.45, "Vzz_axis": "at right angles to c", "isotope": "139La", "quadrupole_coupling_size_MHz": 34.4, "highest_NQR_line_MHz": 7.22}, "Mg": {"Vzz_1e21_V_per_m2": -1.01, "asymmetry": 0.0, "isotope": "25Mg", "quadrupole_coupling_size_MHz": 4.87, "highest_NQR_line_MHz": 1.46}, "Sn": {"Vzz_1e21_V_per_m2": -9.99, "asymmetry": 0.0}}}, "ground_state": {"method": "r²SCAN", "program": "dft", "energy_above_hull_meV_per_atom": 71, "magnetic_order": "none"}, "notes_on_the_results": {"notes": ["At Mg and Sn, a coarser mesh of k-points may change the gradient by up to a quarter, or by 0.04 × 10²¹ V/m² where it is small.", "The remaining notes are on the crystal's structure and ground state.", "Learned potentials relaxed some other structures of this formula and put them higher, and DFT didn't calculate them, so one may still be lower."]}, "run_times": {"this_property": ["r²SCAN single point with electric field gradients (4 atoms, 8,100 k-points): 16 s on 16 vCPUs (AMD EPYC).", "r²SCAN single point with electric field gradients (4 atoms, 3,146 k-points): 26 s on 4 vCPUs (AMD EPYC).", "Together these used 6.0 vCPU-minutes."]}}